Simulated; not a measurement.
{"material": "amorphous Al₅₆Lu₃₃Si₁₁ oxynitride with 50% N", "nominal_atomic_percent": {"Al": 24.96, "Lu": 14.71, "N": 27.72, "O": 27.72, "Si": 4.9}, "how_its_cells_were_made": "The learned potential PET-MAD-S 1.6 cooled 6 melts of about 101 atoms (starting temperature 3600 to 4100 K) at 80 to 90 K/ps, with its pressure corrected to DFT's, to 45% of their starting temperature, and then to 300 K in a few ps. VASP, in r²SCAN+rVV10 without spin, then relaxed each glass's atoms and volume at 0 K. Springs kept the hot anions from pairing. So fast a quench leaves more disorder than a real glass has, and the composition may really crystallise or unmix.", "cells": 6, "density": {"method": "The volume that VASP's r²SCAN+rVV10 gave after the learned potential's quench.", "known_error": "It was 4% from the measured density (root mean square) in 45 oxide glasses and dense films.", "g_per_cm3": 5.69}, "thermal_conductivity": {"method": "Calculated by the harmonic theory of Allen and Feldman, in r²SCAN+rVV10 without spin, by our plane-wave PAW DFT code. That relaxed each cell's atoms again at its volume, to 0.003 eV/Å, and found its force constants by perturbation theory, at 500 eV and Γ. They were interpolated to 4×4×4 wavevectors, with the long-ranged forces of the Born charges. A mode's diffusivity sums its couplings to the others by the heat flux, and we gave that sum's delta function a Gaussian's standard deviation of 1.3 to 1.4 meV, which is four spacings of the lower half of the modes. The modes have Bose–Einstein statistics, and the structure is frozen at every temperature. Anharmonicity, the long free paths of sound waves, any electrons' heat and a film's interfaces are left out.", "known_error": "It usually reads low, and it failed its check on films. For about 55 bulk oxide glasses at room temperature, it gave a median 0.8 of the measured value, and 0.65 to 1.1 for eight in ten. About a quarter of those were measured as diffusivities, which we multiplied by our own heat capacities. For 19 oxide and nitride films the median was 0.8 too, but that range was 0.5 to 1.6, and it predicted the changes between one laboratory's films no better than assuming none. In–Zn and In–Ga–Zn oxides read 0.45 to 0.75, and no oxide of Hf or Zr could be checked. Other temperatures are nearly unchecked, and the cold values can be much lower still, as Si₃N₄'s was at 100 K.", "numerical_tests": "In tests on three to fourteen oxide cells each, other k-points, a higher cutoff or HSE06 moved the value at 300 K by under 2%. Twice the atoms moved Al₂O₃'s by 2%, and SiO₂'s by −1 ± 8%. VASP's force constants, with our own sum, agreed within 3% in two cells.", "cautions": ["Some of these results are doubtful; see the notes after them."], "at_300_k_w_per_m_k": 0.808, "its_standard_error_over_the_cells": 0.02, "by_cell_at_300_k_w_per_m_k": {"1": 0.76, "2": 0.835, "3": 0.795, "4": 0.773, "5": 0.846, "6": 0.839}, "thermal_diffusivity_at_300_k_mm2_per_s": 0.353, "by_temperature_w_per_m_k": {"100 K": 0.319, "150 K": 0.49, "200 K": 0.628, "250 K": 0.731, "300 K": 0.808, "400 K": 0.908, "500 K": 0.966, "600 K": 1.0}, "notes_on_the_results": {"cautions": ["In cell 3, some interpolated modes away from Γ are imaginary, and are left out."]}}, "minimum_thermal_conductivity": {"method": "Cahill and Pohl's formula, for comparison, with the speeds of sound from Voigt's averages of VASP's r²SCAN+rVV10 elastic constants. For those a learned potential proposed how the ions follow a strain.", "known_error": "For about 75 oxides and nitrides, the value at 300 K was a median 1.0 times the measured one, and 0.7 to 1.6 for eight in ten. Such cells' Young's moduli average about a fifth under the measured ones, so the speeds are probably a tenth low.", "longitudinal_and_transverse_speeds_km_per_s": [6.06, 3.32], "at_300_k_w_per_m_k": 1.1, "at_high_temperature_w_per_m_k": 1.3}, "thermodynamics": {"method": "Our harmonic sums over the same r²SCAN+rVV10 modes of our DFT code, at constant volume.", "known_error": "They weren't checked against measurements. They leave out anharmonicity, expansion, the glass transition and the configurational entropy.", "heat_capacity_j_per_g_k": {"100 K": 0.144, "150 K": 0.226, "200 K": 0.298, "250 K": 0.357, "300 K": 0.403, "400 K": 0.465, "500 K": 0.503, "600 K": 0.527}, "vibrational_entropy_at_300_k_j_per_k_and_mole_of_atoms": 16.4, "zero_point_energy_mev_per_atom": 83.0}, "vibrations": {"method": "Our sums over the same harmonic r²SCAN+rVV10 modes and Allen–Feldman diffusivities of our DFT code, with the cells pooled. A participation ratio is 1 where all atoms share a mode's energy equally.", "known_error": "They weren't checked against measurements. In four cells of various glasses, VASP's wavenumbers agreed within about 5 cm⁻¹ (root mean square). So small a cell describes the lowest band poorly, and overstates a localised mode's participation ratio.", "columns": ["per cent of the modes", "their mean diffusivity in mm²/s", "per cent of the conductivity at 300 K", "their mean participation ratio at Γ", "per cent of the infrared intensity at Γ, by the Born charges of every cell"], "by_wavenumber_per_cm": {"0 to 100": [7.7, 0.458, 14.6, 0.11, 0.7], "100 to 200": [12.6, 0.319, 16.0, 0.24, 3.5], "200 to 300": [12.9, 0.421, 20.0, 0.41, 5.3], "300 to 400": [14.2, 0.41, 19.3, 0.4, 8.5], "400 to 500": [12.2, 0.35, 12.3, 0.37, 12.7], "500 to 600": [11.2, 0.297, 8.1, 0.33, 15.7], "600 to 700": [9.6, 0.238, 4.5, 0.27, 18.1], "700 to 800": [9.4, 0.208, 3.1, 0.2, 18.2], "800 to 900": [6.1, 0.216, 1.6, 0.15, 10.4], "900 to 1000": [3.3, 0.15, 0.5, 0.08, 5.3], "1000 to 1100": [0.8, 0.062, 0.0, 0.03, 1.6], "1100 to 1200": [0.1, 0.05, 0.0, 0.02, 0.2]}}, "dielectric_response": {"method": "Perturbation theory in r²SCAN+rVV10 by our DFT code, on a shifted 2×2×2 mesh, with the ions' part from the harmonic modes at Γ. One soft mode can dominate that part in a cell, so these are medians over every cell.", "known_error": "These weren't themselves checked against measurements. In 356 oxide cells both constants were a median 2% above those of a method in VASP, whose static constant erred by about 25% against measured oxides. That one was 1.6 to 1.8 times too high for five of nine films with much La or Zr, and only 0.4 to 0.6 of the four highest measured constants, those of Nb₂O₅, SrTa₂O₆, LaLuO₃ and a bismuth borate.", "electronic_dielectric_constant": 4.06, "static_dielectric_constant": 13.8, "mean_born_charges_e": {"Al": 2.64, "Lu": 3.5, "N": -2.53, "O": -2.22, "Si": 2.99}}, "run_times": ["r²SCAN+rVV10 relaxation, perturbation theory with a field and Allen–Feldman sums in our DFT code, 6 runs (101 atoms): 495 to 591 s each on 16 vCPUs (AMD EPYC)."]}